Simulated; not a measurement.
{"formula": "Sc2Mg2Cu3", "space_group": "R-3m", "property": "plasma frequency and Fermi velocity", "method": {"name": "r²SCAN", "program": "The DFT code and BoltzTraP2 26.3.1", "known_error": "In our tests on 28 metals, its plasma frequencies missed the measured ones by 13% in the median and were mostly too high, most of all in the magnets Fe and FeSn, at 1.7 and 2.6 times the measured."}, "notes": ["BoltzTraP2 interpolated the bands from 1175 irreducible k-points. The sums over the Fermi surface are at 300 K, without spin–orbit coupling. The plasma frequency is Drude's, unscreened. All electrons are taken to have one mean free path λ, which isn't calculated. Correlations that make electrons heavier are left out."], "values": {"plasma_frequency_eV": 3.62, "rms_fermi_velocity_1e5_m_per_s": 4.3, "resistivity_times_mean_free_path_1e-16_ohm_m2": 17.0, "lowest_plasma_frequency_eV": 3.38, "highest_plasma_frequency_eV": 4.07, "resistivity_times_mean_free_path_along_best_axis_1e-16_ohm_m2": 13.8, "resistivity_times_mean_free_path_along_worst_axis_1e-16_ohm_m2": 19.2}, "structure": {"cell": {"a": 4.581, "c": 20.458}, "sites": [["Sc", "6c", 0, 0, 0.387], ["Mg", "6c", 0, 0, 0.1317], ["Cu", "3a", 0, 0, 0], ["Cu", "6c", 0, 0, 0.2587]], "relaxed_in": "r²SCAN", "starting_structure": "a calculated one from the Alexandria database"}, "ground_state": {"method": "r²SCAN", "program": "dft", "energy_above_hull_meV_per_atom": 65, "magnetic_order": "none"}, "notes_on_the_results": {"notes": ["The plasma frequency is 3.38 eV in the ab plane and 4.07 along c, with a root mean square of 3.62. On their own k-mesh, these sums have 0.48 states per eV and atom at the Fermi level.", "The resistivity times λ is 19.2 × 10⁻¹⁶ Ω m² in the ab plane and 13.8 along c, with a harmonic mean of 17.0."]}, "run_times": {"this_property": ["r²SCAN single point with band energies, 2 runs (7 atoms, 392 k-points): 11 s (bands at 80 k-points) and 16 s (bands at 168 k-points) on 4 vCPUs (AMD EPYC).", "r²SCAN single point with band energies, 5 runs (7 atoms, 392 k-points): from 8 s (bands at 320 k-points) to 12 s (bands at 1,175 k-points) on 16 vCPUs (AMD EPYC), summing to 52 s.", "BoltzTraP2, band interpolation and Boltzmann transport, 4 runs (7 atoms, 3 bands): from 5 s (80 irreducible k-points) to 10 s (1,175 irreducible k-points) on 4 vCPUs (AMD EPYC), summing to 26 s.", "Together these used 17 vCPU-minutes."]}}